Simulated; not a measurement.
{"formula": "Sc6WO12", "space_group": "R-3", "property": "electronic permittivity and Born charges", "method": {"name": "HSE06 perturbation theory, with the ions held, on the structure from r²SCAN", "program": "dft", "known_error": "In our tests of HSE06 on 19 crystals without moments, the electronic permittivity was typically 2% from the measured one, and at worst 35% too low."}, "notes": ["The indices and the reflectance, at normal incidence, hold well below the gap and above the vibrations, and the polarisability is by Clausius and Mossotti's relation. A single permittivity is a mean over directions, and the single index and the reflectance follow from the mean electronic permittivity. The principal indices are listed lowest first, and the birefringence is their spread.", "Tensors have x along a and y in the plane of a and b, and a Born tensor is that of the atom at its site's listed position, with a row for each direction of the field. An element's sites are numbered in the structure's order.", "The structure's stability wasn't tested in HSE06.", "The values leave out spin–orbit coupling.", "The remaining notes are on the crystal's structure and ground state.", "In a wide-gap oxide of Ti, V, Nb, Ta, Mo or W, the gap in r²SCAN is typically 0 to 15% below the measured edge of absorption, by our tests."], "structure": {"cell": {"a": 9.242, "c": 8.728}, "sites": [["Sc", "18f", 0.0331, 0.2498, 0.639], ["W", "3a", 0, 0, 0], ["O", "18f", 0.0243, 0.1847, 0.8796], ["O", "18f", 0.0242, 0.2169, 0.3945]], "relaxed_in": "r²SCAN", "starting_structure": "a calculated one from the Materials Cloud three-dimensional crystals database, as copied in the data set Massive Atomic Diversity"}, "values": {"electronic_permittivity": 4.4, "refractive_index": 2.1, "principal_refractive_indices": [2.069, 2.113, 2.113], "birefringence": 0.044, "reflectance_below_the_gap": 0.126, "electronic_polarisability_Å3_per_formula_unit": 27.3, "electronic_permittivity_tensor": [[4.47, 0, 0], [0, 4.47, 0], [0, 0, 4.28]], "born_charges_e": [{"site": "Sc", "mean": 3.92, "tensor": [[4.05, 0.28, -0.33], [0.16, 3.83, -0.38], [-0.43, 0.14, 3.86]]}, {"site": "W", "mean": 7.92, "tensor": [[8.38, -0.35, 0], [0.35, 8.38, 0], [0, 0, 7.0]]}, {"site": "O1", "mean": -2.67, "tensor": [[-2.1, 0.93, -0.37], [0.84, -3.17, 1.02], [-0.47, 1.2, -2.73]]}, {"site": "O2", "mean": -2.57, "tensor": [[-2.77, -0.34, -0.13], [-0.26, -2.63, 0.15], [-0.04, -0.04, -2.3]]}]}, "ground_state": {"method": "r²SCAN", "program": "dft", "energy_above_hull_meV_per_atom": 0, "magnetic_order": "none"}, "run_times": {"this_property": ["HSE06 single point (19 atoms, 3×3×3 k-mesh): 59 s on 16 vCPUs (AMD EPYC).", "HSE06 DFPT permittivity and Born charges with their ground state (19 atoms, 3×3×3 k-mesh): 2.9 min on 16 vCPUs (AMD EPYC).", "Together these used 63 vCPU-minutes."]}}